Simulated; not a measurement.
{"series": "A molecule breaks one of a surface atom's bonds (the etchant: Cl₂; the proton's relay: none; the surface: Si(100)-(2×1), with one Cl on each dimer atom; the site: 1; the bond: to *Si (a back bond); the atom's end groups: Cl; the atom's bonds to the solid: 3)", "what_changes": "the reacting element", "about": "These values are gathered from the members' own records, and the series may have further members that aren't given here. A pair of members is compared in the methods that have both. The methods disagree on it if two put it in opposite orders, each by more than any stated margin, and it's otherwise too close to tell if one is within that margin. Signs are counted likewise. A percentage is null where the mean size is within the margin. Agreement between methods doesn't show that they're right.", "quantities": [{"quantity": "the adsorption energy, in eV", "methods_and_checks": ["Plane-wave PAW DFT on slabs in the DFT code, with no zero-point terms. A learned potential proposed the structures, r²SCAN+rVV10 converged them, and any other method is a single point on those. Where 17 saddles from the same search were set against experiments, mostly for small molecules on silicon and metals, r²SCAN+rVV10's energy from the gas was off by 0.38 eV on average (70% of their mean size), and too low in 16. Against seven measured activation energies of eliminations from silanes, halodisilanes and germanes in the gas, r²SCAN+rVV10 with zero-point terms was off by 0.18 eV on average (8%), and missed our mark on the changes between like reactions (0.28 eV off, or about 100% of their mean size). On those molecules ωB97M-V (7%) and CCSD(T) (5%) met our marks. The highest step of one atom's removal didn't predict the measured activation energies of eight whole etches of Si and SiO₂, and missed our mark. Three of those, all by halogens or their atoms, had a stage for which no path to a stable product was found, and the other five were off by 0.8 eV on average (about 80%). RPBE has no dispersion term, so can put a state that dispersion binds, as it does a large adsorbed molecule, far too high. The methods' agreement is therefore also counted without it."], "members": [{"member": "Ge", "note": "Its own record lists a doubt. A search for the etchant's first reaction there has a record of its own.", "r²SCAN+rVV10": -0.2, "HSE06-D3(BJ)": -0.19, "rev-vdW-DF2": -0.17, "RPBE": 0.11, "ωB97M-V": -0.18}, {"member": "Si", "note": "Its own record lists a doubt. A search for the etchant's first reaction there has a record of its own.", "r²SCAN+rVV10": -0.18, "HSE06-D3(BJ)": -0.19, "rev-vdW-DF2": -0.16, "RPBE": 0.12, "ωB97M-V": -0.17}], "agreement": {"margin": 0.03, "all methods but RPBE": {"on_each_member's_sign": {"agree": 2, "disagree": 0}, "on_each_pair's_order": {"agree": 0, "disagree": 0, "too_close_to_tell": 1}}, "all methods": {"on_each_member's_sign": {"agree": 0, "disagree": 2}, "on_each_pair's_order": {"agree": 0, "disagree": 0, "too_close_to_tell": 1}}, "HSE06-D3(BJ) against r²SCAN+rVV10": {"on_each_member's_sign": {"agree": 2, "disagree": 0}, "on_each_pair's_order": {"agree": 0, "disagree": 0, "too_close_to_tell": 1}, "mean_difference": 0.0, "mean_absolute_difference_as_percent_of_the_mean_size": 5.3, "mean_absolute_difference_in_changes_between_members_as_percent_of_their_mean_size": null}, "rev-vdW-DF2 against r²SCAN+rVV10": {"on_each_member's_sign": {"agree": 2, "disagree": 0}, "on_each_pair's_order": {"agree": 0, "disagree": 0, "too_close_to_tell": 1}, "mean_difference": 0.025, "mean_absolute_difference_as_percent_of_the_mean_size": 13.2, "mean_absolute_difference_in_changes_between_members_as_percent_of_their_mean_size": null}, "ωB97M-V against r²SCAN+rVV10": {"on_each_member's_sign": {"agree": 2, "disagree": 0}, "on_each_pair's_order": {"agree": 0, "disagree": 0, "too_close_to_tell": 1}, "mean_difference": 0.015, "mean_absolute_difference_as_percent_of_the_mean_size": 7.9, "mean_absolute_difference_in_changes_between_members_as_percent_of_their_mean_size": null}, "RPBE against r²SCAN+rVV10": {"on_each_member's_sign": {"agree": 0, "disagree": 2}, "on_each_pair's_order": {"agree": 0, "disagree": 0, "too_close_to_tell": 1}, "mean_difference": 0.305, "mean_absolute_difference_as_percent_of_the_mean_size": 160.5, "mean_absolute_difference_in_changes_between_members_as_percent_of_their_mean_size": null}}}, {"quantity": "the reaction energy, in eV", "methods_and_checks": ["Plane-wave PAW DFT on slabs in the DFT code, with no zero-point terms. A learned potential proposed the structures, r²SCAN+rVV10 converged them, and any other method is a single point on those. Where 17 saddles from the same search were set against experiments, mostly for small molecules on silicon and metals, r²SCAN+rVV10's energy from the gas was off by 0.38 eV on average (70% of their mean size), and too low in 16. Against seven measured activation energies of eliminations from silanes, halodisilanes and germanes in the gas, r²SCAN+rVV10 with zero-point terms was off by 0.18 eV on average (8%), and missed our mark on the changes between like reactions (0.28 eV off, or about 100% of their mean size). On those molecules ωB97M-V (7%) and CCSD(T) (5%) met our marks. The highest step of one atom's removal didn't predict the measured activation energies of eight whole etches of Si and SiO₂, and missed our mark. Three of those, all by halogens or their atoms, had a stage for which no path to a stable product was found, and the other five were off by 0.8 eV on average (about 80%). RPBE has no dispersion term, so can put a state that dispersion binds, as it does a large adsorbed molecule, far too high. The methods' agreement is therefore also counted without it."], "members": [{"member": "Ge", "note": "Its own record lists a doubt. A search for the etchant's first reaction there has a record of its own.", "r²SCAN+rVV10": -1.35, "HSE06-D3(BJ)": -1.21, "rev-vdW-DF2": -1.22, "RPBE": 0.13, "ωB97M-V": -1.44}, {"member": "Si", "note": "Its own record lists a doubt. A search for the etchant's first reaction there has a record of its own.", "r²SCAN+rVV10": -1.58, "HSE06-D3(BJ)": -1.46, "rev-vdW-DF2": -1.42, "RPBE": -0.05, "ωB97M-V": -1.74}], "agreement": {"margin": 0.03, "all methods but RPBE": {"on_each_member's_sign": {"agree": 2, "disagree": 0}, "on_each_pair's_order": {"agree": 1, "disagree": 0}}, "all methods": {"on_each_member's_sign": {"agree": 1, "disagree": 1}, "on_each_pair's_order": {"agree": 1, "disagree": 0}}, "HSE06-D3(BJ) against r²SCAN+rVV10": {"on_each_member's_sign": {"agree": 2, "disagree": 0}, "on_each_pair's_order": {"agree": 1, "disagree": 0}, "mean_difference": 0.13, "mean_absolute_difference_as_percent_of_the_mean_size": 8.9, "mean_absolute_difference_in_changes_between_members_as_percent_of_their_mean_size": 8.7}, "rev-vdW-DF2 against r²SCAN+rVV10": {"on_each_member's_sign": {"agree": 2, "disagree": 0}, "on_each_pair's_order": {"agree": 1, "disagree": 0}, "mean_difference": 0.145, "mean_absolute_difference_as_percent_of_the_mean_size": 9.9, "mean_absolute_difference_in_changes_between_members_as_percent_of_their_mean_size": 13.0}, "ωB97M-V against r²SCAN+rVV10": {"on_each_member's_sign": {"agree": 2, "disagree": 0}, "on_each_pair's_order": {"agree": 1, "disagree": 0}, "mean_difference": -0.125, "mean_absolute_difference_as_percent_of_the_mean_size": 8.5, "mean_absolute_difference_in_changes_between_members_as_percent_of_their_mean_size": 30.4}, "RPBE against r²SCAN+rVV10": {"on_each_member's_sign": {"agree": 1, "disagree": 1}, "on_each_pair's_order": {"agree": 1, "disagree": 0}, "mean_difference": 1.5, "mean_absolute_difference_as_percent_of_the_mean_size": 102.7, "mean_absolute_difference_in_changes_between_members_as_percent_of_their_mean_size": 21.7}}}]}